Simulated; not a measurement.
{"formula": "Ti3InC2", "space_group": "P6_3/mmc", "property": "Bader charges", "method": {"name": "r²SCAN, with Bader's analysis of the density", "program": "our DFT code", "known_error": "In our tests on over 100 crystals, our DFT code's and VASP's mean charges of an element differed by 0.01 e in the median, and by about 0.3 e at most, in perchlorates, where our DFT code's match a calculation with all the electrons."}, "notes": ["Sites are numbered by element in the order of the structure's list, and are given only where an element's atoms differ by 0.05 e or more.", "A Bader charge is not an oxidation state: in a salt it's usually smaller, and in an alloy it also counts how the atoms share the space.", "Our own script averages the atoms' charges, and gives any maximum of the density on a bond between two like atoms of a non-metal or metalloid to those atoms.", "Electrons between the atoms, as in an electride, count as an atom's unless the density has a maximum there."], "values": {"mean_charges_e": {"Ti": 1.59, "In": -0.81, "C": -1.99}, "charges_of_unlike_sites_e": {"Ti1": 1.74, "Ti2": 1.52}, "mean_basin_volumes_Å3": {"Ti": 9.3, "In": 25.7, "C": 13.3}}, "structure": {"cell": {"a": 3.118, "c": 19.08}, "sites": [["Ti", "2a", 0, 0, 0], ["Ti", "4f", "1/3", "2/3", 0.122], ["In", "2b", 0, 0, 0.25], ["C", "4f", "1/3", "2/3", 0.5677]], "relaxed_in": "r²SCAN", "starting_structure": "a calculated one, made by putting other elements into a structure from the Materials Project or the Crystallography Open Database and relaxing it with the learned potential PET-OMat"}, "ground_state": {"method": "r²SCAN", "program": "our DFT code", "energy_above_hull_meV_per_atom": 0, "magnetic_order": "none"}, "run_times": {"this_property": ["Our DFT code, r²SCAN single point with Bader charges (12 atoms, 768 k-points): 21 s on 4 vCPUs (AMD EPYC)."]}}